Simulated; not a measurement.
{"material": "amorphous Ti₆₀Ta₃₅Al₅ oxide", "family": "amorphous high-κ oxides", "design": {"base": "Ti", "second": "Ta", "second_percent": 35, "third": "Al", "third_percent": 5, "fourth": null, "fourth_percent": 0, "nitrogen": 0}, "nominal_atomic_percent": {"Al": 1.59, "O": 68.25, "Ta": 11.11, "Ti": 19.05}, "method": "One cell of this glass, which learned potentials quenched from the melt and DFT then relaxed. One cell's values scatter about the glass's. Springs kept the hot anions from pairing. So fast a quench leaves more disorder than a real glass has, and the composition may really crystallise or unmix. VASP then calculated the cells in r²SCAN+rVV10 at one k-point, without spin. A cell counts as relaxed if no force is over 0.15 eV/Å. A learned potential proposes how the ions follow a strain or a field, and directions in which it slides are pinned. That can leave one cell's modulus a fifth too high. The moduli are Voigt's averages, an upper bound. Neighbours are counted within 1.32 times the cation's usual distance to its three nearest anions, and their means are over the cations. The mean bond length averages each kind of bond's median. The formation energy is from the elements' crystals and molecules, whose runs had their own cutoff and k-meshes, with no correction. The electrons' responses are plain r²SCAN's. The spectrum is of independent electrons on a finer mesh, with the empty bands raised by HSE06's shift. Tauc's line is fitted where α is 30,000 to 200,000 per cm, and no gap is given where it ends well below the cells' lowest transitions. The index is at 633 nm, from ε∞ in a finite field, with that spectrum's dispersion.", "check_against_measurements": {"summary": "Against measurements on dense films and bulk glasses of oxides and oxynitrides, this method's mean error, and its root-mean-square error in a change, were: density 1% low and 5% (45 cases); Young's modulus 18% low and 21% (29 cases); index 1% high and 3% (34 cases); dielectric constant κ 3% low and 37% (76 cases); Tauc gap 13% low and 23% (31 cases, and 1 with no value). Over amorphous materials of all sorts, they were 1% high and 2% for 50 bond lengths, and 1% high and 13% for 53 coordination numbers. No formation energy or thermal conductivity was compared.", "properties": {"density": {"bar": "met", "least_change_taken_as_resolved": "12%"}, "Young's modulus": {"bar": "missed, with an error in a change of 21% (23% among films), against a bar of 11% and 64% for predicting no change", "least_change_taken_as_resolved": "26%"}, "refractive index": {"bar": "missed, with an error in a change of 4.1% among films, against a bar of 3.5% and 19% for predicting no change", "least_change_taken_as_resolved": "7%"}, "dielectric constant κ": {"bar": "missed, with an error in a change of 37% (45% among films), against a bar of 15% and 90% for predicting no change", "least_change_taken_as_resolved": "57%"}, "Tauc gap": {"bar": "missed, with an error in a change of 23%, against a bar of 9% and 39% for predicting no change", "least_change_taken_as_resolved": "26%"}, "mean bond length": {"bar": "missed, with an error in a change of 2.7% among films, against a bar of 2% and 22% for predicting no change", "least_change_taken_as_resolved": "4%"}, "mean coordination number": {"bar": "missed, with an error in a change of 13% (15% among films), against a bar of 10% and 69% for predicting no change", "least_change_taken_as_resolved": "17%"}}}, "atoms_in_the_cell": {"Al": 1, "O": 67, "Ta": 11, "Ti": 19}, "density_g_per_cm3": 5.467, "youngs_modulus_gpa": 106.527, "mean_coordination": 5.613, "mean_bond_length_angstrom": 1.934, "formation_energy_ev_per_atom": -3.175, "static_dielectric_constant": 22.108, "refractive_index": 2.261, "tauc_gap_ev": 4.251, "bulk_modulus_gpa": 76.021, "shear_modulus_gpa": 42.057, "electronic_dielectric_constant": 4.851, "hse06_gap_between_levels_at_gamma_ev": 4.177, "failures": [], "structure_from_the_learned_potential": {"cubic_cell_side_angstrom": 10.67, "positions_angstrom": {"Al": [[0.659, 8.164, 8.62]], "O": [[4.127, 0.001, 9.73], [1.224, 0.629, 9.913], [1.148, 9.802, 1.217], [4.753, 9.261, 2.688], [6.181, 2.227, 3.124], [1.87, 4.138, 6.827], [4.304, 6.512, 1.186], [7.511, 9.404, 9.595], [9.443, 2.332, 1.872], [5.89, 4.396, 8.25], [6.454, 5.586, 10.608], [2.243, 3.219, 10.375], [8.804, 0.956, 8.516], [8.321, 1.456, 4.095], [5.578, 0.401, 4.771], [9.353, 10.284, 0.545], [7.824, 9.365, 3.859], [10.495, 0.186, 2.99], [1.158, 0.803, 5.589], [9.553, 8.803, 8.499], [10.418, 5.254, 5.364], [10.604, 7.491, 10.194], [6.843, 6.173, 5.984], [2.362, 8.505, 9.316], [9.058, 4.754, 3.224], [4.692, 3.246, 0.076], [8.232, 3.553, 9.415], [6.401, 1.727, 9.705], [0.316, 2.823, 4.055], [2.644, 8.135, 5.534], [4.08, 5.528, 6.15], [5.278, 8.369, 10.482], [10.525, 2.828, 7.636], [0.938, 5.089, 1.966], [6.813, 6.869, 2.759], [4.77, 3.083, 5.797], [3.994, 6.102, 8.91], [10.662, 9.026, 4.712], [7.383, 3.48, 1.14], [7.376, 8.754, 6.424], [2.295, 10.019, 3.83], [3.543, 4.146, 2.275], [9.387, 5.354, 0.812], [10.095, 7.726, 2.33], [1.07, 9.599, 7.596], [2.913, 2.464, 4.341], [1.588, 1.825, 1.885], [4.066, 6.488, 3.579], [0.376, 4.668, 9.322], [10.317, 2.28, 10.377], [3.591, 10.081, 7.01], [0.559, 6.718, 7.601], [7.322, 3.815, 4.615], [8.86, 4.612, 7.078], [7.356, 2.175, 6.673], [4.096, 1.133, 1.936], [8.666, 6.878, 4.405], [2.081, 7.664, 2.751], [2.452, 1.546, 8.032], [9.153, 10.605, 6.152], [2.106, 5.021, 4.2], [8.031, 7.602, 0.77], [2.187, 6.359, 0.347], [5.288, 8.377, 5.041], [6.434, 0.014, 1.178], [6.272, 10.486, 7.856], [5.225, 7.844, 7.656]], "Ta": [[3.645, 8.246, 3.898], [6.277, 3.726, 9.94], [8.258, 9.996, 7.698], [5.992, 10.618, 10.007], [6.086, 7.071, 0.963], [0.18, 4.95, 7.237], [3.286, 2.694, 1.241], [1.175, 2.414, 9.071], [0.103, 0.806, 1.026], [1.446, 9.618, 5.737], [6.193, 2.166, 5.161]], "Ti": [[9.135, 10.492, 4.334], [3.575, 7.301, 10.075], [8.741, 6.561, 2.445], [8.654, 2.633, 7.836], [2.69, 10.442, 8.608], [0.34, 4.514, 3.707], [0.764, 9.012, 2.757], [3.109, 4.075, 5.478], [0.467, 5.806, 0.123], [7.95, 2.905, 2.977], [7.132, 7.894, 4.833], [9.081, 3.558, 0.448], [9.057, 8.714, 10.43], [8.305, 5.227, 5.34], [5.22, 5.963, 7.377], [1.603, 1.426, 3.924], [5.464, 0.292, 2.735], [2.78, 5.866, 2.308], [5.267, 9.319, 6.726]]}}, "structure_relaxed_by_dft": {"cubic_cell_side_angstrom": 10.669, "positions_angstrom": {"Al": [[0.649, 8.174, 8.623]], "O": [[4.109, 0.036, 9.74], [1.202, 0.624, 9.896], [1.159, 9.785, 1.214], [4.811, 9.187, 2.656], [6.167, 2.213, 3.126], [1.861, 4.153, 6.784], [4.272, 6.568, 1.201], [7.505, 9.413, 9.572], [9.416, 2.299, 1.867], [5.922, 4.443, 8.279], [6.42, 5.596, 0.021], [2.253, 3.213, 10.402], [8.817, 0.959, 8.506], [8.289, 1.444, 4.105], [5.575, 0.375, 4.768], [9.351, 10.271, 0.541], [7.837, 9.357, 3.835], [10.506, 0.173, 2.992], [1.207, 0.803, 5.586], [9.549, 8.818, 8.503], [10.401, 5.253, 5.351], [10.596, 7.514, 10.204], [6.843, 6.192, 5.973], [2.348, 8.516, 9.328], [9.05, 4.745, 3.208], [4.705, 3.194, 0.086], [8.241, 3.577, 9.434], [6.438, 1.737, 9.702], [0.307, 2.817, 4.035], [2.659, 8.102, 5.536], [4.088, 5.54, 6.162], [5.269, 8.398, 10.471], [10.513, 2.862, 7.657], [0.925, 5.074, 1.946], [6.804, 6.9, 2.809], [4.748, 3.07, 5.796], [3.991, 6.108, 8.922], [0.019, 9.003, 4.706], [7.38, 3.471, 1.149], [7.365, 8.787, 6.389], [2.328, 9.994, 3.824], [3.564, 4.153, 2.257], [9.359, 5.372, 0.796], [10.114, 7.705, 2.322], [1.071, 9.601, 7.591], [2.915, 2.506, 4.27], [1.588, 1.803, 1.871], [4.08, 6.45, 3.591], [0.389, 4.666, 9.336], [10.319, 2.279, 10.386], [3.578, 10.069, 7.011], [0.539, 6.719, 7.618], [7.313, 3.801, 4.62], [8.842, 4.621, 7.075], [7.344, 2.156, 6.674], [4.096, 1.077, 1.948], [8.672, 6.871, 4.401], [2.095, 7.644, 2.75], [2.454, 1.567, 8.03], [9.196, 10.594, 6.15], [2.094, 5.046, 4.179], [8.004, 7.618, 0.793], [2.179, 6.356, 0.333], [5.283, 8.364, 5.046], [6.447, 0.014, 1.172], [6.263, 10.499, 7.851], [5.246, 7.86, 7.674]], "Ta": [[3.663, 8.216, 3.897], [6.289, 3.751, 9.981], [8.242, 9.99, 7.68], [5.983, 10.63, 9.992], [6.058, 7.126, 1.014], [0.164, 4.951, 7.228], [3.301, 2.666, 1.26], [1.176, 2.431, 9.085], [0.099, 0.794, 1.027], [1.473, 9.602, 5.73], [6.181, 2.148, 5.162]], "Ti": [[9.135, 10.497, 4.333], [3.572, 7.328, 10.078], [8.742, 6.571, 2.435], [8.635, 2.626, 7.852], [2.676, 10.466, 8.611], [0.332, 4.517, 3.693], [0.79, 8.995, 2.753], [3.117, 4.112, 5.455], [0.461, 5.816, 0.131], [7.93, 2.896, 2.971], [7.128, 7.872, 4.798], [9.101, 3.56, 0.463], [9.04, 8.705, 10.423], [8.293, 5.221, 5.339], [5.219, 5.982, 7.406], [1.609, 1.436, 3.925], [5.479, 0.247, 2.725], [2.779, 5.854, 2.298], [5.269, 9.326, 6.717]]}}, "run_times": ["melt and quench on the learned potential PET-MAD-S 1.6 (with VASP's single points, to correct its pressure), 6 runs (97 to 104 atoms): 6,521 to 12,531 s each on 4 vCPUs (AMD EPYC).", "r²SCAN+rVV10 relaxation in VASP, 6 runs (97 to 104 atoms): 453 to 2,421 s each on 16 vCPUs (AMD EPYC, Intel Xeon).", "r²SCAN response to a field in VASP, 4 runs (97 to 104 atoms): 1,641 to 2,781 s each on 16 vCPUs (AMD EPYC).", "r²SCAN+rVV10 force constants in VASP, 4 runs (97 to 104 atoms): 668 to 816 s each on 16 vCPUs (AMD EPYC, Intel Xeon).", "r²SCAN+rVV10 elastic constants in VASP, 6 runs (97 to 104 atoms): 1,071 to 1,735 s each on 16 vCPUs (AMD EPYC, Intel Xeon).", "HSE06 levels in VASP, 4 runs (97 to 104 atoms): 276 to 391 s each on 16 vCPUs (AMD EPYC).", "r²SCAN optical spectrum in VASP, 4 runs (97 to 104 atoms): 768 to 981 s each on 16 vCPUs (AMD EPYC)."]}